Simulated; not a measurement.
{"material": "amorphous Si₅₁B₂₇Ba₂₂ oxide", "family": "silicate glasses and oxynitrides", "design": {"base": "Si", "second": "B", "second_percent": 27, "third": "Ba", "third_percent": 22, "fourth": null, "fourth_percent": 0, "nitrogen": 0}, "nominal_atomic_percent": {"B": 10.21, "Ba": 8.32, "O": 62.19, "Si": 19.28}, "method": "One cell of this glass, which learned potentials quenched from the melt and DFT then relaxed. One cell's values scatter about the glass's. Springs kept the hot anions from pairing. So fast a quench leaves more disorder than a real glass has, and the composition may really crystallise or unmix. VASP then calculated the cells in r²SCAN+rVV10 at one k-point, without spin. A cell counts as relaxed if no force is over 0.15 eV/Å. A learned potential proposes how the ions follow a strain or a field, and directions in which it slides are pinned. That can leave one cell's modulus a fifth too high. The moduli are Voigt's averages, an upper bound. Neighbours are counted within 1.32 times the cation's usual distance to its three nearest anions, and their means are over the cations. The mean bond length averages each kind of bond's median. The formation energy is from the elements' crystals and molecules, whose runs had their own cutoff and k-meshes, with no correction. The electrons' responses are plain r²SCAN's. The spectrum is of independent electrons on a finer mesh, with the empty bands raised by HSE06's shift. Tauc's line is fitted where α is 30,000 to 200,000 per cm, and no gap is given where it ends well below the cells' lowest transitions. The index is at 633 nm, from ε∞ in a finite field, with that spectrum's dispersion.", "check_against_measurements": {"summary": "Against measurements on dense films and bulk glasses of oxides and oxynitrides, this method's mean error, and its root-mean-square error in a change, were: density 1% low and 5% (45 cases); Young's modulus 18% low and 21% (29 cases); index 1% high and 3% (34 cases); dielectric constant κ 3% low and 37% (76 cases); Tauc gap 13% low and 23% (31 cases, and 1 with no value). Over amorphous materials of all sorts, they were 1% high and 2% for 50 bond lengths, and 1% high and 13% for 53 coordination numbers. No formation energy or thermal conductivity was compared.", "properties": {"density": {"bar": "met", "least_change_taken_as_resolved": "12%"}, "Young's modulus": {"bar": "missed, with an error in a change of 21% (23% among films), against a bar of 11% and 64% for predicting no change", "least_change_taken_as_resolved": "26%"}, "refractive index": {"bar": "missed, with an error in a change of 4.1% among films, against a bar of 3.5% and 19% for predicting no change", "least_change_taken_as_resolved": "7%"}, "dielectric constant κ": {"bar": "missed, with an error in a change of 37% (45% among films), against a bar of 15% and 90% for predicting no change", "least_change_taken_as_resolved": "57%"}, "Tauc gap": {"bar": "missed, with an error in a change of 23%, against a bar of 9% and 39% for predicting no change", "least_change_taken_as_resolved": "26%"}, "mean bond length": {"bar": "missed, with an error in a change of 2.7% among films, against a bar of 2% and 22% for predicting no change", "least_change_taken_as_resolved": "4%"}, "mean coordination number": {"bar": "missed, with an error in a change of 13% (15% among films), against a bar of 10% and 69% for predicting no change", "least_change_taken_as_resolved": "17%"}}}, "atoms_in_the_cell": {"B": 10, "Ba": 8, "O": 61, "Si": 19}, "density_g_per_cm3": 3.172, "youngs_modulus_gpa": 43.666, "mean_coordination": 4.514, "mean_bond_length_angstrom": 2.019, "formation_energy_ev_per_atom": -2.954, "static_dielectric_constant": 7.324, "refractive_index": 1.577, "tauc_gap_ev": 6.33, "bulk_modulus_gpa": 34.525, "shear_modulus_gpa": 16.935, "electronic_dielectric_constant": 2.452, "hse06_gap_between_levels_at_gamma_ev": 5.549, "failures": [], "structure_from_the_learned_potential": {"cubic_cell_side_angstrom": 11.272, "positions_angstrom": {"B": [[10.497, 10.925, 8.972], [3.216, 5.664, 3.767], [4.644, 7.306, 4.896], [3.699, 4.391, 8.436], [10.225, 8.098, 2.75], [4.843, 9.888, 5.025], [7.449, 4.605, 2.705], [0.246, 9.075, 7.551], [6.095, 3.841, 8.749], [5.762, 5.445, 10.641]], "Ba": [[1.85, 8.668, 3.956], [10.297, 7.217, 10.678], [0.154, 5.892, 6.042], [3.21, 7.908, 8.259], [5.048, 1.765, 6.851], [8.592, 2.471, 10.431], [7.223, 5.055, 6.099], [0.155, 0.142, 1.434]], "O": [[3.953, 10.855, 5.389], [6.81, 11.057, 7.92], [1.198, 8.628, 6.727], [6.843, 11.035, 10.591], [5.759, 8.991, 9.269], [0.45, 4.766, 1.489], [7.653, 8.402, 3.38], [4.569, 0.207, 0.53], [1.404, 7.848, 10.32], [9.555, 4.061, 5.587], [3.501, 6.427, 2.524], [8.044, 0.768, 5.968], [2.334, 3.171, 2.422], [8.451, 10.798, 3.634], [1.358, 3.645, 10.553], [5.05, 4.267, 7.922], [0.131, 10.337, 8.067], [3.997, 4.487, 3.945], [5.868, 7.016, 7.544], [1.494, 3.815, 6.51], [3.494, 6.602, 4.901], [8.113, 7.9, 8.78], [7.811, 5.923, 2.766], [3.709, 7.819, 0.307], [10.721, 2.406, 0.624], [6.013, 10.183, 4.424], [2.506, 1.266, 10.471], [6.84, 1.546, 3.755], [9.883, 8.581, 1.639], [4.461, 8.61, 5.342], [1.766, 11.264, 3.861], [0.961, 2.011, 8.43], [4.624, 0.116, 9.192], [8.878, 6.871, 6.388], [6.497, 10.234, 1.853], [1.679, 9.208, 1.442], [10.576, 10.949, 10.273], [3.041, 5.495, 8.512], [2.876, 9.938, 10.431], [10.721, 7.667, 3.825], [5.807, 7.42, 1.832], [1.764, 5.438, 3.747], [5.836, 6.829, 4.4], [2.297, 1.225, 6.321], [8.62, 9.544, 6.733], [6.894, 1.474, 1.215], [3.327, 3.089, 8.838], [10.518, 8.137, 7.977], [9.452, 1.874, 3.969], [7.013, 3.043, 8.217], [0.118, 3.452, 3.793], [3.712, 1.888, 4.307], [4.905, 5.436, 0.424], [6.308, 6.616, 10.187], [6.135, 4.242, 10.08], [10.143, 4.659, 10.621], [7.614, 3.726, 1.662], [11.06, 1.871, 5.985], [6.737, 3.984, 3.672], [9.362, 0.296, 8.323], [4.973, 2.734, 2.205]], "Si": [[1.146, 4.226, 2.842], [1.973, 2.548, 9.581], [6.76, 7.113, 3.076], [8.316, 11.047, 7.227], [10.356, 2.882, 4.905], [4.423, 6.758, 1.267], [6.052, 10.566, 9.258], [8.989, 8.078, 7.377], [3.591, 0.089, 10.503], [3.756, 3.088, 3.198], [11.254, 3.851, 0.178], [8.214, 0.961, 4.362], [6.577, 2.602, 2.474], [2.765, 0.663, 4.86], [6.506, 7.556, 8.863], [1.128, 2.321, 6.812], [2.294, 8.664, 0.082], [7.149, 9.915, 3.286], [6.17, 0.115, 0.779]]}}, "structure_relaxed_by_dft": {"cubic_cell_side_angstrom": 11.245, "positions_angstrom": {"B": [[10.477, 10.92, 8.955], [3.217, 5.649, 3.791], [4.658, 7.274, 4.92], [3.703, 4.374, 8.423], [10.182, 8.108, 2.753], [4.855, 9.865, 5.024], [7.458, 4.591, 2.687], [0.249, 9.077, 7.534], [6.099, 3.809, 8.737], [5.743, 5.414, 10.616]], "Ba": [[1.842, 8.613, 3.945], [10.249, 7.24, 10.659], [0.159, 5.882, 6.042], [3.197, 7.884, 8.225], [5.027, 1.775, 6.816], [8.598, 2.424, 10.392], [7.213, 5.028, 6.095], [0.097, 0.109, 1.456]], "O": [[3.962, 10.834, 5.376], [6.786, 11.039, 7.892], [1.189, 8.615, 6.697], [6.827, 10.977, 10.561], [5.714, 8.964, 9.214], [0.433, 4.799, 1.481], [7.668, 8.376, 3.385], [4.552, 0.183, 0.537], [1.389, 7.808, 10.279], [9.541, 4.059, 5.608], [3.522, 6.413, 2.553], [8.024, 0.793, 5.949], [2.317, 3.195, 2.399], [8.459, 10.786, 3.62], [1.364, 3.657, 10.532], [5.056, 4.244, 7.908], [0.143, 10.338, 8.054], [3.975, 4.454, 3.967], [5.84, 6.992, 7.485], [1.506, 3.792, 6.484], [3.503, 6.571, 4.937], [8.074, 7.89, 8.745], [7.823, 5.908, 2.755], [3.694, 7.794, 0.314], [10.708, 2.419, 0.634], [6.031, 10.161, 4.432], [2.489, 1.263, 10.458], [6.812, 1.54, 3.734], [9.854, 8.632, 1.653], [4.47, 8.588, 5.342], [1.741, 11.208, 3.857], [0.94, 2.012, 8.418], [4.602, 0.125, 9.17], [8.867, 6.856, 6.368], [6.495, 10.194, 1.856], [1.647, 9.164, 1.436], [10.533, 10.938, 10.263], [3.051, 5.48, 8.52], [2.855, 9.905, 10.403], [10.676, 7.639, 3.816], [5.81, 7.407, 1.833], [1.758, 5.452, 3.747], [5.843, 6.805, 4.4], [2.294, 1.201, 6.316], [8.6, 9.538, 6.702], [6.876, 1.462, 1.198], [3.321, 3.064, 8.805], [10.481, 8.152, 7.973], [9.421, 1.905, 3.949], [7.016, 3.005, 8.201], [0.114, 3.473, 3.79], [3.682, 1.861, 4.269], [4.899, 5.418, 0.438], [6.273, 6.585, 10.131], [6.123, 4.206, 10.068], [10.119, 4.662, 10.567], [7.616, 3.71, 1.64], [11.037, 1.854, 5.959], [6.73, 3.974, 3.653], [9.34, 0.319, 8.298], [4.954, 2.74, 2.179]], "Si": [[1.131, 4.248, 2.831], [1.966, 2.545, 9.565], [6.768, 7.091, 3.075], [8.293, 11.041, 7.203], [10.334, 2.887, 4.9], [4.42, 6.743, 1.276], [6.023, 10.538, 9.224], [8.963, 8.072, 7.35], [3.568, 0.082, 10.483], [3.736, 3.075, 3.176], [11.227, 3.867, 0.172], [8.194, 0.977, 4.341], [6.56, 2.6, 2.452], [2.748, 0.639, 4.847], [6.47, 7.53, 8.815], [1.127, 2.3, 6.797], [2.274, 8.627, 0.076], [7.161, 9.888, 3.289], [6.157, 0.094, 0.777]]}}, "run_times": ["melt and quench on the learned potential PET-MAD-S 1.6 (with VASP's single points, to correct its pressure), 6 runs (98 to 100 atoms): 3,056 to 3,287 s each on 4 vCPUs (AMD EPYC).", "r²SCAN+rVV10 relaxation in VASP, 6 runs (98 to 100 atoms): 257 to 1,413 s each on 16 vCPUs (AMD EPYC).", "r²SCAN response to a field in VASP, 4 runs (98 to 100 atoms): 1,050 to 1,658 s each on 16 vCPUs (AMD EPYC, Intel Xeon).", "r²SCAN+rVV10 force constants in VASP, 4 runs (98 to 100 atoms): 386 to 775 s each on 16 vCPUs (AMD EPYC).", "r²SCAN+rVV10 elastic constants in VASP, 6 runs (98 to 100 atoms): 562 to 1,096 s each on 16 vCPUs (AMD EPYC, Intel Xeon).", "HSE06 levels in VASP, 4 runs (98 to 100 atoms): 141 to 277 s each on 16 vCPUs (AMD EPYC, Intel Xeon).", "r²SCAN optical spectrum in VASP, 4 runs (98 to 100 atoms): 322 to 549 s each on 16 vCPUs (AMD EPYC, Intel Xeon)."]}